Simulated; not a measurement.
{"formula": "Li4(OH)3Cl", "space_group": "P2_1/m", "property": "lattice thermal conductivity", "of": {"temperature_K": 300}, "method": {"name": "the phonons' Boltzmann equation with three-phonon, four-phonon and isotope scattering, and wave-like tunnelling between branches, on forces from r²SCAN", "program": "The DFT code, phono3py 4.13 and FourPhonon 1.3, with our own scripts for the force constants", "known_error": "In our tests near 300 K, some in PBEsol, crystals that were too anharmonic for this method or had imaginary modes came out at 0.3 to 4 times the measured value."}, "notes": ["The crystal is taken as perfectly ordered, and any mixing of its elements on one kind of site, as in a solid solution, would usually lower the conductivity, and greatly if their masses differ widely.", "An element's sites are numbered in the order in which the structure lists them.", "Wavevectors q are in the reciprocal axes of the conventional cell.", "The remaining notes are on the crystal's structure and ground state.", "The gap in r²SCAN is typically 20 to 30% too narrow, by our tests."], "caution": "Some of these results are doubtful; see the notes after them.", "values": {"conductivity_W_per_m_K": null}, "structure": {"cell": {"a": 5.345, "b": 7.342, "c": 6.177, "beta": 93.39}, "sites": [["Li", "2e", 0.0696, 0.25, 0.419], ["Li", "2e", 0.3933, 0.25, 0.1693], ["Li", "4f", 0.3516, 0.5162, 0.6435], ["O", "2e", 0.751, 0.25, 0.2483], ["O", "4f", 0.2864, 0.0499, 0.3443], ["H", "2e", 0.8361, 0.25, 0.115], ["H", "4f", 0.187, 0.5384, 0.2625], ["Cl", "2e", 0.1733, 0.25, 0.8207]], "relaxed_in": "r²SCAN", "starting_structure": "a calculated one from the Materials Project"}, "ground_state": {"method": "r²SCAN", "program": "dft", "energy_above_hull_meV_per_atom": 0, "magnetic_order": "none"}, "notes_on_the_results": {"notes": ["The conductivity isn't settled, since the calculation gives its phonons a mean width of 10.5% of their frequencies, which is too wide for the method, whose limit is 8%. That width may be the method's error, since the crystal has stiff bonds, with phonons up to 3794 cm⁻¹, and where such bonds swing, as in a molecular ion, this method can overstate four-phonon scattering. Without four-phonon scattering, whose calculated rates are unsure once they are so high, the mean width would be 2.4%. The fitted force constants give no imaginary phonon.", "The solution itself came to 2.97 W/(m K), as a mean over directions. That and the figures below may be far off, and count as no values. In our tests, crystals that were too anharmonic mostly came out at 0.4 to 0.9 times their measured conductivities, but CuI at 4 times. The force constants were fitted to the forces in 70 randomly displaced supercells, with Born charges found by perturbation theory with r²SCAN.", "By direction, the solution came to 3.28 W/(m K) along a, 3.24 along b and 2.35 along c, and its principal values are 2.26, 3.24 and 3.41. The lowest lies 16° from c.", "The heat capacity is 2.47 MJ/(m³ K). In displacements as large as classical thermal motion's, the cubic forces are 26% of the harmonic ones. The strongest bonds set that figure, which says little of a loosely held atom. Over all the modes, most of which carry little heat, the phonons' widths are on average 10.5% of their frequencies, and would be 2.4% without four-phonon scattering. Four-phonon collisions make 26% of the scattering of those that carry the heat.", "Half of the heat is carried by phonons below 56 cm⁻¹, and nine tenths below 145, in a spectrum that reaches 3794 and whose widest gap runs from 810 to 3760. Half is carried by free paths of over 17 nm, in modes that hold 0.88% of the heat capacity. Half is carried by phonons that are faster than 2.6 km/s, and half by those that live longer than 4.9 ps. These medians follow whichever modes still carry the heat, so more scattering can raise them.", "By frequency, in steps of 25 cm⁻¹ from zero, the shares of the heat are 8, 35, 27, 11, 6, 5, 2, 1 and 1%, with 5% above 225. By branch, counted from the lowest at each wavevector, the first 6 carry 24, 28, 26, 3, 3 and 1%, and the other 60 together 15%.", "These are the 8 modes with the largest shares of the heat on this mesh of 315 wavevectors, each with its number of equivalent wavevectors, its frequency, speed and lifetime, and their joint share: branch 3 at q = (1/9, 0, 0), ×2, 41 cm⁻¹, 5.8 km/s, 16 ps, 3.9%; branch 3 at q = (0, 0, 1/7), ×2, 39 cm⁻¹, 5.1 km/s, 15 ps, 3.6%; branch 1 at q = (0, 0, 1/7), ×2, 17 cm⁻¹, 2.1 km/s, 63 ps, 2.4%; branch 3 at q = (0, 1/5, 1/7), ×4, 56 cm⁻¹, 4.4 km/s, 7.4 ps, 2.4%; branch 3 at q = (0, 1/5, 0), ×2, 46 cm⁻¹, 4.8 km/s, 9.0 ps, 2.3%; branch 3 at q = (1/9, 1/5, 0), ×4, 61 cm⁻¹, 5.0 km/s, 4.9 ps, 2.1%; branch 1 at q = (0, 1/5, 0), ×2, 21 cm⁻¹, 2.6 km/s, 25 ps, 1.8%; branch 2 at q = (1/9, 0, 0), ×2, 22 cm⁻¹, 3.2 km/s, 23 ps, 1.8%. The modes nearest Γ also stand for the longer waves that the mesh misses, so their shares, and those of the lowest frequencies, depend on the mesh. The four-phonon rates are sampled at random, so the lifetime and share of a mode that is scattered mostly that way can be far off.", "It would be 30% higher without four-phonon scattering, 1% higher with one isotope of each element, and 1% lower by relaxation times, which treat every collision as resisting the flow. Tunnelling between modes gives 27% of it, or 0.81 W/(m K), which is left out of the shares of the heat above. Our own correction for the longest sound waves, which phono3py's mesh samples poorly, gives 11% of the conductivity. In grains of 100 nm, whose walls scatter every phonon, it is 2.52 W/(m K), or 85% as much. That includes 0.81 W/(m K) of tunnelling, which was calculated again with the walls' scattering added to the modes' widths. Of the heat in those grains, tunnelling aside, half is carried below 61 cm⁻¹ and nine tenths below 158, and the lowest three branches carry 73%. With tunnelling, the conductivity within such a grain is 2.77 W/(m K) along a, 2.83 along b and 1.95 along c. Tunnelling isn't calculated again for the mean values without four-phonon scattering and with one isotope of each element, but is held at 0.81 W/(m K).", "By the fitted force constants, the lowest optical mode at Γ is 98 cm⁻¹, with 39% of its kinetic energy on Cl, 35% on O (28% on O2) and 24% on Li; and the lowest mode of the waves that double the cell, at q = (0, 0, 1/2), is 38 cm⁻¹, moving the atoms mostly along b, with 39% of its kinetic energy on O (28% on O2 and 11% on O1), 37% on Cl and 22% on Li (12% on Li3). Under 40 cm⁻¹ the fit can be off by tens of cm⁻¹, and can hide a weak instability. A mode can be low because its atoms are heavy, so these shares needn't show which atom is held most loosely.", "At 300 K its phonons are strongly damped. Heat then also shifts their frequencies, which is left out, and can change the value by a third or more. The widths and the four-phonon share may be too high, and the conductivity too low, since the crystal has stiff bonds, with phonons up to 3794 cm⁻¹, and where such bonds swing, as in a molecular ion, this method can overstate four-phonon scattering. Hydrogen's zero-point motion is large, and its effect on the force constants is left out. In our test, r²SCAN gave LiH 1.5 times its measured conductivity, and NaH 3 times a pressed pellet's.", "A separate calculation of its harmonic spectrum, by frozen waves, found no imaginary mode at its own wavevectors."]}, "run_times": {"this_property": ["Drawing of randomly displaced supercells: 2 s on 4 vCPUs (AMD EPYC).", "r²SCAN single point, 70 runs: from 6 s (88 atoms, 4 k-points) to 12 s (110 atoms, 4 k-points) on 16 vCPUs (AMD EPYC), summing to 10 min.", "r²SCAN single point, 4 runs (66 atoms, 4 k-points): 11 to 12 s each on 4 vCPUs (AMD EPYC), summing to 46 s.", "r²SCAN DFPT permittivity and Born charges with their ground state (22 atoms, 45 k-points, further k-points of its own for the field's response): 8 s on 16 vCPUs (AMD EPYC).", "phono3py and FourPhonon, phonon Boltzmann transport with three-phonon scattering and randomly sampled four-phonon processes, after a fit of force constants to given forces (22 atoms, 315 three-phonon q-points): 8.5 min on 16 vCPUs (AMD EPYC).", "Together these used 5.1 vCPU-hours."]}}